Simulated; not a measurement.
{"what": "The least recoil energy that knocks H off a surface, as in sputtering and in the ion step of plasma atomic layer etching", "surface": "bare Ge(100), with buckled dimers (p(2×2)), then modified (added HCl: 6 in the cell, or 4.7 per nm²)", "kick": "It's given to the H atom, along the outward normal.", "series": "Other records change the material, its ending, the modifier, its coverage, the kicked atoms or the angle.", "method": "Born–Oppenheimer molecular dynamics in plane-wave PAW DFT, with r²SCAN in VASP, a cutoff of 400 eV and no dipole correction. It has a shifted 2×2 mesh, Gaussian smearing of 0.08 eV, whose free energy it follows, and the PAW files Cl, Ge and H.", "search": "The kicked atoms are given one common velocity, and the rest start still, at 0 K. Velocity Verlet moves them on VASP's forces, with no thermostat and a time step that keeps each move under about 0.1 Å. As bonds stretch, the electrons are solved again from spin-polarised starts, and a lower state is taken. A trial near the threshold then goes back to about where that state became the lower. The energy that it still gains is added to the outward motion of the kicked atoms and their ligands. A trial ends once the leading atom has turned back, or has come clear, with whatever it carries, by 2.5 Å more than the covalent radii's sum and at least 4 Å, or by 0.8 Å less once it's over the whole slab and pulled by under 0.2 eV/Å. One that does neither in 1.6 ps or 700 steps, or that nears the slab's next image, counts as not leaving. One that is clear counts as leaving if it has energy to spare. That is its kinetic energy along the normal, less the binding that remains and the numerical drift of the total energy, of which a hot molecule, or one with atoms that weren't kicked, is charged only its rise's share. The binding comes from the slab and the fragment calculated apart, each neutral and as it stands. Kicks are tried until one that takes it off and one that doesn't lie within 6%. That assumes that a stronger kick never does less, which can fail where the atom runs into others or can take them with it. Where that seemed likely, a weaker kick was tried too.", "limits": "This is one site and one direction, and counts only the first flight. What leaves is taken to be neutral, and the electrons stay in their lowest state that was found. Their total spin is free to change, which a real flight may be too quick for, and would then cost more. There are no vibrations, which would spread the threshold, and no spin–orbit coupling, which would lower it for a heavy open-shell atom. It isn't the ion energy at which sputtering begins, since an ion passes on only part of its energy, and that has to be turned outwards.", "check_against_measurements": "Three thresholds in r²SCAN were checked against electron-beam damage. A threshold's largest part is the energy to free an atom, which was checked by 24 elements' cohesive energies, without zero-point or spin–orbit terms. In r²SCAN those are a mean of 0.36 eV (6%) off, and the differences between elements 0.51 eV (25%), of which 94% have the right sign. The three thresholds meet the marks that were set beforehand, but those differences miss theirs, of 20%, so a comparison between elemental solids is rough. Its bonds to other elements weren't checked.", "slab": "Cl₆Ge₅₆H₂₂, over 128 Å². The slab was cut from the bulk crystal, with 7 atomic layers and an H-capped back. The lowest 2 layers and their H are held. Of the surface before its modification: The p(2×2) buckling stands in for the real face's closely related c(4×2). The modified layer is the lowest, in r²SCAN+rVV10 in our DFT code, of those that learned potentials proposed after 10,996 trial structures. A plasma leaves a layer that is less ordered, and often thicker. Its lattice is r²SCAN+rVV10's, from our DFT code. Its free atoms were relaxed in r²SCAN in VASP, to a largest force of 0.03 eV/Å.", "threshold_in_r²SCAN": {"eV": 3.29, "between_eV": [3.201, 3.377], "found": "as the middle of those two kicks, to within 2.7%", "the_H_leaves_just_above_it_as": "H", "ratio_to_the_frozen_removal_energy": 1.01}, "the_kicked_atoms": {"about": "In r²SCAN, before the kick. Bonds are judged by distance, up to 1.25 times the covalent radii's sum, but none is counted between a compound's cations, and only one for an H on a non-metal. Bader's charges scatter by about 0.1 e between like atoms, and divide a bond between the host's own atoms unreliably.", "kicked_mass_Da": 1.0, "depth_of_the_H_under_the_highest_atom_Å": 0.5, "bonds_to_the_rest_Å": {"H–Ge": [1.52]}, "Bader_charges_e": {"the_kicked_H": -0.23, "mean_of_the_atoms_that_hold_it": {"Ge": 0.63}}, "the_slab's_gap_on_these_k_points_eV": 1.55}, "frozen_removal_energy": {"about": "The energy to take the kicked atoms far away with every atom frozen, theirs and the slab's, as single points on the r²SCAN structure. The slab and the free atoms are each neutral, and each the lowest that a few starting spins led to. The other methods start from r²SCAN's electronic states, and only rVV10 has long-range dispersion. Nothing relaxes, so it's more than a desorption energy.", "eV": {"r²SCAN": 3.25, "r²SCAN+rVV10": 3.27, "PBEsol": 3.24, "RPBE": 3.01, "HSE06": 3.23}, "the_methods": "agree that it costs energy", "spread_eV": 0.26, "spread_%_of_r²SCAN's": 8.1, "moments_in_r²SCAN_μB": {"free H": 1, "the slab that is left": 1.0}}, "trials_in_r²SCAN": [{"kick_eV": 3.201, "outcome": "the H turned back", "after_fs": 42, "steps_calculated": 34, "highest_rise_Å": 2.02, "gained_by_changes_of_spin_state_eV": 0.02, "drift_of_the_total_energy_%_of_the_kick": -0.4}, {"kick_eV": 3.377, "outcome": "H leaves", "after_fs": 19, "steps_calculated": 26, "highest_rise_Å": 2.14, "kinetic_energy_along_the_normal_eV": 0.16, "binding_that_remains_eV": 0.09, "spare_eV": 0.08, "gained_by_changes_of_spin_state_eV": 0.02, "drift_of_the_total_energy_%_of_the_kick": -0.3}, {"kick_eV": 4.85, "outcome": "H leaves", "after_fs": 10, "steps_calculated": 25, "highest_rise_Å": 2.13, "kinetic_energy_along_the_normal_eV": 1.66, "binding_that_remains_eV": 0.08, "spare_eV": 1.58, "gained_by_changes_of_spin_state_eV": 0.03, "drift_of_the_total_energy_%_of_the_kick": -0.1}], "the_slowest_flight_that_left": {"about": "In r²SCAN, after the kick of 3.377 eV. The rise, the kinetic energy and the pull are along the normal, for the centre of mass of the kicked atoms with any ligands that hung on them, less any that have broken away. Their moment is that within the PAW spheres, which hold only part of it.", "columns": ["fs", "rise_Å", "kinetic_energy_eV", "the_cell's_potential_energy_eV", "pull_back_eV_per_Å", "moment_μB"], "rows": [[2.26, 0.53, 2.22, 1.16, 2.99, 0.0], [5.41, 1.05, 0.89, 2.46, 1.62, 0.25], [10.36, 1.56, 0.37, 2.96, 0.61, 0.34], [17.68, 2.06, 0.18, 3.14, 0.21, 0.37]], "hardest_pull_eV_per_Å": 2.99, "at_a_rise_of_Å": 0.53, "as_H_comes_clear": {"angle_from_the_normal_deg": 21, "kinetic_energy_of_its_sideways_motion_eV": 0.02, "kinetic_energy_of_the_slab_eV": 0.04, "largest_move_of_an_atom_of_the_slab_Å": 0.14}}, "least_energy_of_a_particle_that_could_give_the_kick": {"about": "By the kinematics of one elastic head-on collision, from the r²SCAN threshold. They hold only for one direct hit from behind the atom, as by an electron that has crossed a thin foil, and aren't thresholds for a plasma's ions.", "an_ion_eV": {"He": 5.12, "Ne": 18.1, "Ar": 34.3, "Kr": 70.0, "Xe": 109.0}, "an_electron_keV": 1.51}, "tests_of_the_method": {"The frozen removal energy in r²SCAN on a Γ-centred 3×3 mesh": {"eV": 3.25, "difference_eV": 0.0, "difference_%": 0.0}, "The whole search in PBEsol, on the slab relaxed in it at the same lattice": {"eV": 3.28, "difference_eV": -0.01, "difference_%": -0.4, "between_eV": [3.195, 3.371], "note": "The kicks that were tried don't resolve this difference."}, "The whole search in RPBE, on the slab relaxed in it at the same lattice": {"eV": 3.01, "difference_eV": -0.28, "difference_%": -8.4, "between_eV": [2.933, 3.094]}}, "structure": {"about": "In Å, with atoms counted from 0.", "cell": [[11.313, 0.0, 0.0], [0.0, 11.313, 0.0], [0.0, 0.0, 25.3]], "symbols": ["Ge", "Ge", "Ge", "Ge", "Ge", "Ge", "Ge", "Ge", "Ge", "Ge", "Ge", "Ge", "Ge", "Ge", "Ge", "Ge", "H", "H", "H", "H", "H", "H", "H", "H", "H", "H", "H", "H", "H", "H", "H", "H", "Ge", "Ge", "Ge", "Ge", "Ge", "Ge", "Ge", "Ge", "Ge", "Ge", "Ge", "Ge", "Ge", "Ge", "Ge", "Ge", "Ge", "Ge", "Ge", "Ge", "Ge", "Ge", "Ge", "Ge", "Ge", "Ge", "Ge", "Ge", "Ge", "Cl", "Cl", "Cl", "Cl", "H", "H", "Ge", "Ge", "Ge", "Ge", "Ge", "Ge", "Ge", "Ge", "Ge", "Ge", "Ge", "H", "H", "Cl", "H", "H", "Cl"], "positions": [[8.485, 5.657, 2.938], [0.0, 8.485, 2.938], [8.485, 0.0, 2.938], [0.0, 2.828, 2.938], [2.828, 5.657, 2.938], [5.657, 8.485, 2.938], [2.828, 0.0, 2.938], [5.657, 2.828, 2.938], [9.899, 4.243, 4.352], [1.414, 7.071, 4.352], [9.899, 9.899, 4.352], [1.414, 1.414, 4.352], [4.243, 4.243, 4.352], [7.071, 7.071, 4.352], [4.243, 9.899, 4.352], [7.071, 1.414, 4.352], [7.63, 4.815, 2.007], [9.34, 6.498, 2.007], [0.842, 9.34, 2.007], [10.472, 7.63, 2.007], [7.648, 10.459, 2.0], [9.322, 0.855, 2.0], [10.459, 1.992, 2.0], [0.855, 3.665, 2.0], [1.992, 4.802, 2.0], [3.665, 6.511, 2.0], [4.802, 7.648, 2.0], [6.511, 9.322, 2.0], [1.974, 10.472, 2.007], [3.683, 0.842, 2.007], [4.815, 1.974, 2.007], [6.498, 3.683, 2.007], [-0.006, 5.641, 5.765], [2.834, 8.471, 5.762], [11.307, -0.002, 5.761], [2.821, 2.841, 5.751], [5.653, 5.674, 5.765], [8.465, 8.495, 5.756], [5.669, 11.319, 5.763], [8.501, 2.825, 5.764], [1.408, 4.226, 7.195], [1.39, 9.87, 7.144], [4.26, 1.448, 7.137], [7.102, 4.275, 7.146], [9.854, 7.048, 7.139], [7.08, 9.912, 7.204], [9.908, 1.413, 7.202], [2.838, -0.001, 8.474], [5.689, 2.887, 8.534], [8.485, 5.656, 8.624], [11.261, 8.43, 8.527], [8.522, -0.011, 8.645], [0.029, 2.787, 8.647], [7.011, 1.415, 9.977], [9.971, 4.283, 10.011], [9.983, 9.866, 10.037], [1.467, 1.309, 10.024], [5.114, 0.527, 11.253], [8.492, 2.828, 11.291], [0.565, 10.746, 11.307], [3.34, 2.315, 11.243], [2.878, 2.764, 13.319], [7.396, 3.972, 12.776], [-5.704, 11.41, 13.32], [9.692, 1.528, 12.56], [0.345, 10.981, 12.804], [-0.697, 6.366, 12.482], [4.242, 7.071, 7.212], [2.821, 5.628, 8.616], [5.678, 8.494, 8.627], [4.274, 4.229, 10.028], [7.062, 7.05, 10.061], [4.204, 9.944, 9.986], [1.37, 7.068, 9.97], [5.252, 6.033, 11.326], [8.242, 8.762, 11.331], [11.427, 5.601, 11.436], [2.302, 8.979, 11.184], [7.185, 9.852, 11.608], [12.412, 4.636, 12.111], [2.729, 8.467, 13.266], [5.422, 5.861, 12.829], [4.16, 7.107, 11.111], [-2.47, 8.16, 13.331]], "held_atoms": [0, 1, 2, 3, 4, 5, 6, 7, 8, 9, 10, 11, 12, 13, 14, 15, 16, 17, 18, 19, 20, 21, 22, 23, 24, 25, 26, 27, 28, 29, 30, 31], "kicked_atoms": [81], "direction_of_the_kick": [0, 0, 1], "moves_of_over_0.2_Å_by_the_end_of_the_trial_at_3.377_eV": {"H 81": [-0.23, 0.23, 2.14]}}, "run_times": ["r²SCAN relaxation in VASP (84 atoms): 419 s on 32 vCPUs (Intel Xeon).", "single point in VASP (r²SCAN), 6 runs (83 to 84 atoms): 88 to 2,833 s each on 32 vCPUs (AMD EPYC, Intel Xeon).", "single points of a free atom or molecule in VASP, in several spin states (r²SCAN) (1 atoms): 19 s on 16 vCPUs (Intel Xeon).", "a leg of a r²SCAN trajectory in VASP, 3 runs (84 atoms): 1,648 to 4,860 s each on 32 vCPUs (AMD EPYC).", "PBEsol relaxation in VASP (84 atoms): 277 s on 32 vCPUs (AMD EPYC).", "a leg of a PBEsol trajectory in VASP, 2 runs (84 atoms): 1,646 to 1,848 s each on 32 vCPUs (AMD EPYC, Intel Xeon).", "single point in VASP (PBEsol), 2 runs (83 atoms): 218 to 261 s each on 32 vCPUs (AMD EPYC, Intel Xeon).", "single points of a free atom or molecule in VASP, in several spin states (PBEsol) (1 atoms): 11 s on 16 vCPUs (Intel Xeon).", "RPBE relaxation in VASP (84 atoms): 427 s on 32 vCPUs (AMD EPYC).", "a leg of a RPBE trajectory in VASP, 3 runs (84 atoms): 1,194 to 1,685 s each on 32 vCPUs (AMD EPYC, Intel Xeon).", "single point in VASP (RPBE), 2 runs (83 atoms): 187 to 262 s each on 32 vCPUs (AMD EPYC, Intel Xeon).", "single points of a free atom or molecule in VASP, in several spin states (RPBE) (1 atoms): 9 s on 16 vCPUs (Intel Xeon).", "single points in VASP (r²SCAN, r²SCAN+rVV10, PBEsol, RPBE), 2 runs (83 to 84 atoms): 210 to 309 s each on 32 vCPUs (AMD EPYC).", "single points of a free atom or molecule in VASP, in several spin states (r²SCAN, r²SCAN+rVV10, PBEsol, RPBE) (1 atoms): 44 s on 16 vCPUs (Intel Xeon).", "r²SCAN single point in VASP, with Bader's charges by critic2 (84 atoms): 125 s on 32 vCPUs (AMD EPYC).", "single points in VASP (r²SCAN, HSE06), 2 runs (83 to 84 atoms): 1,539 to 2,217 s each on 32 vCPUs (AMD EPYC).", "single points of a free atom or molecule in VASP, in several spin states (r²SCAN, HSE06) (1 atoms): 64 s on 16 vCPUs (AMD EPYC)."]}